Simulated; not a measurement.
{"reaction": "Sb(vinyl)3 → Sb(vinyl)2 + vinyl", "what": "Loss of vinyl from trivinylantimony as a radical, in the gas", "ligands": {"vinyl": "vinyl"}, "about": "Each species is calculated as one uncharged molecule in vacuum, in its lowest form found, whatever its form in a real solid, liquid or vapour. Molecules are chosen to fill series, and some have never been made.", "series": ["Loss of vinyl from M(vinyl)3 as a radical, in the gas", "Loss of X from SbX3 as a radical, in the gas", "Loss of vinyl from Sb(vinyl)Z2 as a radical, in the gas"], "method": {"program": "The DFT code, in Gaussian basis sets, with all electrons and scalar relativity (X2C).", "structures": "Shapes, conformers and spins were searched with the learned potential OrbMol-v2. The lowest few of each spin were then relaxed in PBE0-D3(BJ), which also gave the harmonic vibrations. That used x2c-TZVPPall on C and H, and the energies' basis on other atoms.", "energies": "Single points on those structures, each with a search for lower electronic states, in x2c-TZVPPall (quadruple zeta from K on) with added diffuse functions, and with no counterpoise correction. Open shells are unrestricted, and so is a singlet where that lowers it. Each species has the spin that is lowest in ωB97M-V, which is the main method. ωB97M(2) is a double hybrid.", "CCSD(T)": "On restricted Hartree–Fock orbitals, in x2c-TZVPPall, plus MP2's change on going to x2c-QZVPPall with added diffuse functions. Hf to Hg instead have cc-pwCVTZ-PP and cc-pwCVQZ-PP, with core potentials. The valence is correlated, with any shells just under it, and the rest is frozen. It isn't extrapolated to a complete basis.", "thermal_terms": "An ideal gas at 1 bar, of rigid rotors with PBE0-D3(BJ)'s unscaled harmonic vibrations. The entropy of modes under about 100 cm⁻¹ is damped by Grimme's formula. Only one conformer counts, so entropies and free energies of floppy molecules are rough. All the methods share these terms, and the spin–orbit shift.", "charges_and_bond_orders": "Intrinsic charges and spin populations come from the DFT code's own form of intrinsic atomic orbitals, and bond orders are Wiberg–Mayer indices in similar orbitals.", "spin_orbit_coupling": "Its shift is that of self-consistent two-component PBE0, in a triple-zeta basis with spin–orbit core potentials on heavy atoms. A light degenerate radical has its first-order lowering instead, and a free F, Cl or Br atom has its hydride's shift plus that lowering (an atom's from the DFT code's built-in PBE atom)."}, "check_against_measurements": "This reaction counts as unchecked, as the check had too few cases like it. On 36 measured main-group bond enthalpies (nearly all to H, halogens or alkyls, and none of them to Ga or In), ωB97M-V is off by a mean of 10 kJ/mol (3.1%), and passes the marks that were set beforehand.", "check_of_the_search": "Of 139 random reactions that were searched again, with 2.5 times the effort and other random starts, 0 of 263 species and 2 of 32 saddles came out over 4 kJ/mol lower. The largest fall in a barrier was 41 kJ/mol (13%). The reaction enthalpies moved by a mean of 0.1 kJ/mol (0.04%). That leaves out 1 whose repeat hadn't ended.", "products_less_reactants": {"enthalpy_at_298_K_kJ_per_mol": {"ωB97M-V": 266.1, "PBE0-D3(BJ)": 256.5, "r²SCAN-D4": 236.4, "ωB97M(2)": 274.4, "CCSD(T)": 267.9}, "agreement": "The 5 values agree on its sign. They span 38 kJ/mol, or 14% of ωB97M-V's.", "its_parts_kJ_per_mol": {"ωB97M-V electronic energy": 280.4, "spin–orbit shift": -0.8, "PBE0-D3(BJ) zero-point energy": -16.0, "heating to 298 K": 2.4}, "PBE0-D3(BJ)_entropy_at_298_K_J_per_mol_K": 168, "ωB97M-V_Gibbs_energy_at_1_bar_kJ_per_mol": {"298 K": 216, "500 K": 181, "700 K": 146}, "D3(BJ)_dispersion's_part_of_PBE0's_value_kJ_per_mol": 12.1}, "the_broken_bond_in_PBE0-D3(BJ)": {"ligand": "vinyl", "distances_Å": {"Sb–C": 2.14}, "bond_order": 0.91, "relaxed_force_constant_N_per_m": 214, "ligand's_intrinsic_charge_e": -0.26, "ligand's_Bader_charge_e": -0.4, "electronic_energy_to_part_the_unrelaxed_fragments_kJ_per_mol": 297, "their_relaxation_afterwards_kJ_per_mol": {"the rest": -11, "the ligand": -16}}, "ceilings_on_the_rate": {"method": "A rough ceiling, as no path was searched: the equilibrium constant, times the rate at which the two products would rejoin if every collision of hard spheres 5 Å across did so, and at most kT/h. A barrier to rejoining, a change of spin or the need to line up makes the real rate lower, perhaps by powers of ten. It's the forward rate alone, in the high-pressure limit, so a small molecule at a reactor's pressure can be far slower, and a surface far faster. The rates aren't checked against measurements, and an error of 10 kJ/mol changes one 8-fold at 300 °C. The methods share their entropies, whose error can be tenfold too, and isn't in the spread.", "200 °C": {"log10_of_the_rate_per_s": {"ωB97M-V": -10.6, "PBE0-D3(BJ)": -9.5, "r²SCAN-D4": -7.3, "ωB97M(2)": -11.5, "CCSD(T)": -10.8}, "spread_across_methods_in_powers_of_ten": 4.2, "in_ωB97M-V": {"set_by": "the products' parting", "ΔH_kJ_per_mol": 265, "log10_of_the_prefactor_of_exp(−ΔH/RT)_per_s": 18.7}}, "300 °C": {"log10_of_the_rate_per_s": {"ωB97M-V": -5.4, "PBE0-D3(BJ)": -4.6, "r²SCAN-D4": -2.7, "ωB97M(2)": -6.2, "CCSD(T)": -5.6}, "spread_across_methods_in_powers_of_ten": 3.5, "in_ωB97M-V": {"set_by": "the products' parting", "ΔH_kJ_per_mol": 264, "log10_of_the_prefactor_of_exp(−ΔH/RT)_per_s": 18.6}}, "400 °C": {"log10_of_the_rate_per_s": {"ωB97M-V": -1.9, "PBE0-D3(BJ)": -1.1, "r²SCAN-D4": 0.4, "ωB97M(2)": -2.5, "CCSD(T)": -2.0}, "spread_across_methods_in_powers_of_ten": 2.9, "in_ωB97M-V": {"set_by": "the products' parting", "ΔH_kJ_per_mol": 263, "log10_of_the_prefactor_of_exp(−ΔH/RT)_per_s": 18.6}}}, "species": [{"species": "Sb(vinyl)3", "name": "trivinylantimony", "formula": "C6H9Sb", "spin": "singlet", "starts_relaxed": {"by the learned potential": 48, "by DFT, until clearly higher": 3}, "in_PBE0-D3(BJ)": {"bonds_to_the_centre": [{"ligand": "vinyl", "count": 3, "distances_Å": {"Sb–C": 2.136}, "bond_order": 0.91, "relaxed_force_constant_N_per_m": 222, "ligand's_intrinsic_charge_e": -0.25}], "angles_degrees": {"C–Sb–C": [94, 96]}, "centre's_charge_e": {"intrinsic": 0.75, "Bader": 1.16}, "dipole_moment_D": 0.58, "highest_filled_level_eV": -6.66, "orbital_gap_eV": 5.96, "zero_point_energy_kJ_per_mol": 329.6, "entropy_at_298_K_J_per_mol_K": 421, "strongest_harmonic_infrared_bands_[cm⁻¹,km/mol]": [[555, 93], [991, 58], [1034, 44], [3121, 54], [3147, 28]], "atoms_Å": "Sb 0.000 0.000 0.000; C 2.852 -0.793 -0.773; C 1.573 -1.110 -0.925; H 3.646 -1.368 -1.240; H 3.166 0.058 -0.175; H 1.298 -1.971 -1.531; C -1.966 1.117 -2.058; C -1.259 0.047 -1.720; H -1.938 2.033 -1.476; H -2.608 1.128 -2.935; H -1.317 -0.853 -2.328; C -2.178 -2.116 0.573; C -0.933 -1.737 0.831; H -2.811 -1.575 -0.123; H -2.620 -2.986 1.050; H -0.337 -2.304 1.543"}}, {"species": "Sb(vinyl)2", "name": "divinylantimony", "formula": "C4H6Sb", "spin": "doublet", "⟨S²⟩_in_ωB97M-V": 0.766, "starts_relaxed": {"by the learned potential": 32, "by DFT, until clearly higher": 2}, "in_PBE0-D3(BJ)": {"bonds_to_the_centre": [{"ligand": "vinyl", "count": 2, "distances_Å": {"Sb–C": 2.11}, "bond_order": 1.02, "relaxed_force_constant_N_per_m": 226, "ligand's_intrinsic_charge_e": -0.25}], "angles_degrees": {"C–Sb–C": [94]}, "centre's_charge_e": {"intrinsic": 0.5, "Bader": 0.8}, "centre's_intrinsic_spin_population": 0.86, "dipole_moment_D": 0.57, "highest_filled_level_eV": -5.45, "orbital_gap_eV": 2.7, "zero_point_energy_kJ_per_mol": 217.4, "entropy_at_298_K_J_per_mol_K": 355, "strongest_harmonic_infrared_bands_[cm⁻¹,km/mol]": [[465, 26], [961, 58], [1019, 42], [1419, 19], [3126, 30]], "atoms_Å": "Sb 0.000 0.000 0.000; C -3.035 -0.295 -0.216; C -1.880 -0.952 -0.096; H -3.986 -0.815 -0.263; H -3.080 0.788 -0.274; H -1.894 -2.038 -0.043; C 2.416 -1.852 0.277; C 1.087 -1.800 0.175; H 3.031 -0.958 0.277; H 2.946 -2.796 0.365; H 0.520 -2.728 0.180"}}, {"species": "vinyl", "name": "vinyl radical", "formula": "C2H3", "smiles": "[CH]=C", "spin": "doublet", "⟨S²⟩_in_ωB97M-V": 0.762}], "run_times": ["search over shapes, conformers and spins, with the learned potential OrbMol-v2, 3 runs (5 to 16 atoms): 14 to 191 s each on 4 vCPUs (AMD EPYC).", "PBE0-D3(BJ) relaxations and vibrations, in the DFT code (16 atoms): 382 s on 8 vCPUs (AMD EPYC).", "single points in four functionals, with PBE0's charges and bond orders, in the DFT code (16 atoms): 125 s on 8 vCPUs (AMD EPYC).", "PBE0-D3(BJ) relaxations and vibrations, in the DFT code, 2 runs (5 to 11 atoms): 19 to 292 s each on 4 vCPUs (AMD EPYC).", "single points in four functionals, with PBE0's charges and bond orders, in the DFT code, 2 runs (5 to 11 atoms): 16 to 96 s each on 4 vCPUs (AMD EPYC).", "PBE0 single points without and with spin–orbit coupling, in the DFT code, 3 runs (5 to 16 atoms): 5 to 27 s each on 4 vCPUs (AMD EPYC).", "CCSD(T) in a triple-zeta basis, and MP2 in a quadruple-zeta one, in the DFT code, 2 runs (11 to 16 atoms): 183 to 204 s each on 16 vCPUs (AMD EPYC).", "CCSD(T) in a triple-zeta basis, and MP2 in a quadruple-zeta one, in the DFT code (5 atoms): 8 s on 4 vCPUs (AMD EPYC).", "PBE0-D3(BJ) single points of the two unrelaxed fragments, in the DFT code (11 atoms): 9 s on 4 vCPUs (AMD EPYC)."]}